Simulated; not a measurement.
{"formula": "Sb2Se3", "space_group": "Pnma", "property": "surface energy and band edges", "of": {"face": "(2 0 1)", "termination": "Se, with Sb at 1.11 Å beneath it as cut"}, "method": {"name": "r²SCAN+rVV10 on a slab, with HSE06 for the band edges that are marked so", "program": "dft", "known_error": "In our tests on ten faces, ionisation energies were on average 0.4 eV off in HSE06 and 0.8 in r²SCAN, and up to 1.1 and 1.7 too low (MgO), and seven faces' affinities 0.3 and 0.4 eV off on average, and up to 0.9 and 1.2; the surface energy is untested."}, "notes": ["The band edges are the crystal's own, and leave out the face's states in the gap.", "Layers, chains or molecules can stay where the learned potential left them, with forces under the limit, so the outer atoms' moves are unsure.", "The cut breaks 3.8 Sb–Se (2.99 Å) bonds per nm², besides 1.9 Sb–Se (3.23 Å) contacts, for the two new faces together.", "The slab is bare and stoichiometric. A learned potential (PET-OMat) chose its cut and starting positions, from which r²SCAN+rVV10 relaxed it, with its middle held. A reconstruction may have been missed.", "The values leave out spin–orbit coupling.", "The remaining notes are on the crystal's structure and ground state.", "Without spin–orbit coupling, a narrow gap in r²SCAN+rVV10 of a compound of Sb, Te, Hg or Tl can be too wide as well as too narrow."], "values": {"surface_energy_J_per_m2": 0.28, "ionisation_energy_eV": 5.32, "electron_affinity_eV": 4.22, "ionisation_energy_hse06_eV": 5.49, "electron_affinity_hse06_eV": 4.09, "gap_at_face_eV": 0.84, "filled_surface_states_above_valence_top_eV": 0.12, "empty_surface_states_below_conduction_bottom_eV": 0.14, "tensile_surface_stress_averaged_over_directions_N_per_m": 0.1, "outer_atoms_move_out_from_slab_middle_A": {"Se": -0.12}}, "measured": ["The measured ionisation energy is 5.13 eV, of a cleaved surface, by x-ray photoemission, on a single crystal (Don et al., 2020).", "A measured value depends on the face, and on how clean and flat the surface was.", "Measured on Sb2Se3 (Pnma): electron affinity 4.15 eV.", "Measured on Sb2Se3 (orthorhombic, Pbnm setting, Pnma): ionisation energy 5.13 eV ((100) face, XPS valence band edge and secondary electron cut-off)."], "structure": {"cell": {"a": 12.011, "b": 3.989, "c": 11.603}, "sites": [["Sb", "4c", 0.0302, 0.25, 0.1709], ["Sb", "4c", 0.3552, 0.25, 0.9615], ["Se", "4c", 0.0531, 0.25, 0.6287], ["Se", "4c", 0.2104, 0.25, 0.306], ["Se", "4c", 0.3721, 0.25, 0.5542]], "relaxed_in": "r²SCAN+rVV10", "starting_structure": "a measured one from the Crystallography Open Database", "slab": {"atoms": 60, "thickness_A": 16.0, "surface_cell": {"a": 3.99, "b": 26.13, "gamma": 90.0}}}, "ground_state": {"method": "r²SCAN+rVV10", "program": "dft", "energy_above_hull_meV_per_atom": 0, "magnetic_order": "none"}, "run_times": {"this_property": ["The learned potential PET-OMat, first guess at the structure, which DFT may not use (20 atoms): 9 s on 4 vCPUs (AMD EPYC).", "The learned potential PET-OMat, screening and relaxations of candidate slabs, 3 runs (at most 128 atoms): from 72 s (1 face) to 8.2 min (14 faces) on 16 vCPUs (AMD EPYC), summing to 11 min.", "r²SCAN+rVV10 relaxation in a fixed cell, 6 runs (cell with vacuum): from 26 s (20 atoms, 10 k-points, 7 steps) to 92 s (60 atoms, 12 k-points, 7 steps) on 16 vCPUs (AMD EPYC), summing to 5.1 min.", "r²SCAN+rVV10 single point, 3 runs (20 atoms): from 21 s (24 k-points) to 35 s (12 k-points, cell with vacuum) on 4 vCPUs (AMD EPYC), summing to 77 s.", "r²SCAN+rVV10 single point, 9 runs: from 10 s (20 atoms, 80 k-points) to 59 s (60 atoms, 16 k-points, cell with vacuum) on 16 vCPUs (AMD EPYC), summing to 4.3 min.", "r²SCAN+rVV10 single point with band energies, 3 runs (cell with vacuum): from 61 s (40 atoms, 12 k-points, bands at 21 k-points) to 1.9 min (60 atoms, 16 k-points, bands at 15 k-points) on 16 vCPUs (AMD EPYC), summing to 4.9 min.", "r²SCAN+rVV10 single point with band energies, 2 runs (20 atoms, bands at 1 k-point): 14 s (12 k-points) and 20 s (32 k-points) on 4 vCPUs (AMD EPYC).", "HSE06 single point with band energies (20 atoms, 32 k-points, bands at 4 k-points): 59 s on 32 vCPUs (AMD EPYC).", "HSE06 single point, 2 runs (cell with vacuum): 4.4 min (20 atoms, 8 k-points) and 2.2 h (40 atoms, 5 k-points) on 16 vCPUs (AMD EPYC).", "HSE06 single point (40 atoms, 5 k-points, cell with vacuum): 19 min on 32 vCPUs (AMD EPYC).", "Together these used 53 vCPU-hours.", "These runs were for 3 cuts of its faces together."]}}